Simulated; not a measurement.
{"formula": "CuGa2AsS2", "space_group": "I-4m2", "property": "Raman spectrum", "method": {"name": "harmonic modes at Γ, from force constants, Born charges and Raman tensors by perturbation theory in r²SCAN, with Placzek's formula for a powder's areas at 532 nm and 300 K, off resonance", "program": "The DFT code, with our own scripts for the modes, their symmetries and their areas", "known_error": "In our tests on 40 insulators, half of 110 measured Raman lines were met within 1.4%, and nine in ten within 7%."}, "notes": ["Strongest means of largest area. Widths aren't calculated, and a narrow line may stand taller.", "Only a few kinds of bond are examined in naming a mode's motion, so it may also stretch others.", "Polar modes are given at their transverse frequencies, with only the Raman area that is scattered within about 15 cm⁻¹ of those. Their longitudinal and oblique waves scatter at other frequencies, and are left out of the lines, the total and the shares.", "Copper's filled 3d levels lie too high in r²SCAN, which often makes the gap far too narrow, so the electrons' response may be several times too large.", "Stability away from Γ wasn't calculated.", "The remaining notes are on the crystal's structure and ground state.", "r²SCAN puts Cu's and Ag's filled d levels too high, so such a compound's gap is typically 0.6 to 1.1 eV too narrow, and can close."], "caution": "Some of these results are doubtful; see the notes after them.", "values": {"lines_allowed_by_symmetry": 10, "strongest_line_cm-1": null, "strongest_line_percent_of_area": null, "strongest_line_efficiency_1e-9_per_cm_per_sr": null, "total_efficiency_1e-9_per_cm_per_sr": null, "lines": [{"frequency_cm-1": 74, "symmetry": "E", "area_percent_of_strongest": null, "kinetic_energy_and_motion": "Cu 54%, Ga 19%, As 17%"}, {"frequency_cm-1": 85, "symmetry": "E", "area_percent_of_strongest": null, "kinetic_energy_and_motion": "Ga 69%, S 15%"}, {"frequency_cm-1": 133, "symmetry": "B2", "area_percent_of_strongest": null, "kinetic_energy_and_motion": "Cu 78%"}, {"frequency_cm-1": 192, "symmetry": "A1", "area_percent_of_strongest": null, "kinetic_energy_and_motion": "Ga 72%, S 28%"}, {"frequency_cm-1": 243, "symmetry": "E", "area_percent_of_strongest": null, "kinetic_energy_and_motion": "S 77%, Cu 19%; stretches Cu–S"}, {"frequency_cm-1": 260, "symmetry": "B2", "area_percent_of_strongest": null, "kinetic_energy_and_motion": "As 58%, S 31%"}, {"frequency_cm-1": 274, "symmetry": "E", "area_percent_of_strongest": null, "kinetic_energy_and_motion": "As 50%, Ga 47%"}, {"frequency_cm-1": 303, "symmetry": "E", "area_percent_of_strongest": null, "kinetic_energy_and_motion": "S 77%, Ga 20%; stretches Ga–S"}, {"frequency_cm-1": 305, "symmetry": "B2", "area_percent_of_strongest": null, "kinetic_energy_and_motion": "S 50%, Ga 41%; stretches Ga–S"}, {"frequency_cm-1": 349, "symmetry": "A1", "area_percent_of_strongest": null, "kinetic_energy_and_motion": "S 72%, Ga 28%; stretches Ga–S"}], "optical_modes_by_where_symmetry_allows_them": {"Raman": "2A1", "Raman and infrared": "3B2 + 5E"}, "mean_electronic_permittivity": 9.41}, "structure": {"cell": {"a": 3.841, "c": 16.24}, "sites": [["Cu", "2a", 0, 0, 0], ["Ga", "4e", 0, 0, 0.3393], ["As", "2c", 0, 0.5, 0.25], ["S", "4f", 0, 0.5, 0.5782]], "relaxed_in": "r²SCAN", "starting_structure": "a calculated one, made by putting other elements into a structure from the Materials Project or the Crystallography Open Database and relaxing it with the learned potential PET-OMat"}, "ground_state": {"method": "r²SCAN", "program": "dft", "energy_above_hull_meV_per_atom": 39, "magnetic_order": "none"}, "notes_on_the_results": {"notes": ["In r²SCAN the least direct gap is only 0.40 eV, under our limit of 0.7 eV, below which a response of third order depends strongly on the gap, and may not be converged. So the lines' areas are unsettled, and nothing that rests on them counts as a value.", "By the unsettled areas, the line of largest area, at 192 cm⁻¹ and of symmetry A1, has an efficiency of 14790 × 10⁻⁹ per cm and steradian, and 44% of the area of all the transverse lines. Together, they have 33592 × 10⁻⁹ per cm and steradian.", "In the vibration at 192 cm⁻¹, with the largest move of an atom taken as 0.1 Å, the first-order changes of length include +0.05 Å for Cu–S (2.30 Å long) and −0.06 Å for Ga–As (2.41 Å long).", "With a least direct gap of only 0.40 eV in r²SCAN, the Raman strengths are rough, and in our test a gap of 1.2 eV gave ZnO the wrong strongest line. They grow fast as a gap narrows, so any error in the gap shows in them, and a laser of 2.33 eV that is near the real gap, or above it, gives other strengths, by resonance."]}, "run_times": {"this_property": ["r²SCAN DFPT Γ-point phonons, permittivity and Born charges with their ground state (6 atoms, 400 k-points, further k-points of its own for the field's response): 40 s on 16 vCPUs (AMD EPYC).", "r²SCAN DFPT Raman tensors and χ⁽²⁾ with their ground state (6 atoms, 72 k-points, 3,087-point k-mesh for the density and further k-points of its own for the field's response): 6.0 min on 16 vCPUs (AMD EPYC).", "Together these used 1.8 vCPU-hours."]}}